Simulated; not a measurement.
{"formula": "ReO3Cl", "space_group": "P2_1/c", "property": "spin–orbit splittings at the band edges", "method": {"name": "r²SCAN with spin–orbit coupling", "program": "dft", "known_error": "In our tests on 11 semiconductors with no atom heavier than tellurium, r²SCAN's split-off energies were typically 5% under the measured ones (in Carrier and Wei, arXiv:cond-mat/0403409), while its gaps are usually too narrow, and its spin splittings have had only one test against measurement (Sakano et al., arXiv:1205.3005)."}, "notes": ["The bands, and so the gap, were made self-consistent with spin–orbit coupling, with no atom moved.", "The crystal has an inversion, which with time reversal keeps every level twofold, so no band's spins are split.", "Coordinates of k are in the reciprocal axes of the conventional cell.", "The remaining notes are on the crystal's structure and ground state.", "In a crystal of molecules, the gap in r²SCAN+rVV10 was typically 35 to 45% narrower than by G₀W₀ in our tests."], "values": {"r²SCAN_gap_without_the_coupling_eV": 4.01, "r²SCAN_gap_with_the_coupling_eV": 3.95, "valence_top_at": "zone-boundary point k = (0.5, 0, 0)", "conduction_bottom_at": "Γ", "valence_spin_splitting_meV": 0, "valence_spin_splitting_coefficient_α_eV_Å": 0, "conduction_spin_splitting_meV": 0, "conduction_spin_splitting_coefficient_α_eV_Å": 0}, "structure": {"cell": {"a": 5.529, "b": 8.774, "c": 8.801, "beta": 123.32}, "sites": [["Re", "4e", 0.074, 0.2255, 0.269], ["O", "4e", 0.0748, 0.1688, 0.4541], ["O", "4e", 0.1982, 0.0925, 0.8095], ["O", "4e", 0.2755, 0.7293, 0.4104], ["Cl", "4e", 0.3509, 0.0677, 0.2306]], "relaxed_in": "r²SCAN+rVV10", "starting_structure": "a calculated one from the Materials Project"}, "ground_state": {"method": "r²SCAN+rVV10", "program": "dft", "energy_above_hull_meV_per_atom": 0, "magnetic_order": "none"}, "notes_on_the_results": {"notes": ["Without the coupling, neither edge is a threefold level that lies clear of the other bands, so no split-off energy is given."]}, "run_times": {"this_property": ["r²SCAN single point (20 atoms, 24 k-points): 14 s on 4 vCPUs (Intel Xeon).", "r²SCAN single point (20 atoms, 120 k-points): 7 s on 16 vCPUs (Intel Xeon).", "r²SCAN single point with band energies, 3 runs (20 atoms, 24 k-points): from 8 s (bands at 41 k-points) to 14 s (bands at 75 k-points) on 16 vCPUs (Intel Xeon), summing to 33 s.", "r²SCAN+SOC single point with band energies (20 atoms, 24 k-points, with a search for the band edges over many further k-points): 25 s on 16 vCPUs (Intel Xeon).", "Together these used 18 vCPU-minutes."]}}